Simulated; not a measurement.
{"formula": "MnRhTiO6", "space_group": "P-31c", "property": "Bader charges", "method": {"name": "r²SCAN+U (U = 1.7 eV on Mn and 1.4 eV on Ti), with Bader's analysis of the density", "program": "our DFT code", "known_error": "In our tests on over 100 crystals, our DFT code's and VASP's mean charges of an element differed by 0.01 e in the median, and by about 0.3 e at most, in perchlorates, where our DFT code's match a calculation with all the electrons."}, "notes": ["A Bader charge is not an oxidation state: in a salt it's usually smaller, and in an alloy it also counts how the atoms share the space.", "Our own script averages the atoms' charges, and gives any maximum of the density on a bond between two like atoms of a non-metal or metalloid to those atoms.", "Electrons between the atoms, as in an electride, count as an atom's unless the density has a maximum there.", "The remaining notes are on the crystal's structure and ground state.", "r²SCAN+U can choose the wrong magnetic order, or give one to a crystal that really has none."], "caution": "The crystal's structure or ground state is in some doubt; see the notes after the results.", "values": {"mean_charges_e": {"Mn": 2.05, "Rh": 1.62, "Ti": 2.35, "O": -1.0}, "mean_basin_volumes_Å3": {"Mn": 6.9, "Rh": 10.6, "Ti": 6.6, "O": 10.7}}, "structure": {"cell": {"a": 4.877, "c": 8.576}, "sites": [["Mn", "2b", 0, 0, 0], ["Rh", "2c", "1/3", "2/3", 0.25], ["Ti", "2d", "2/3", "1/3", 0.25], ["O", "12i", 0.0061, 0.3316, 0.6232]], "relaxed_in": "r²SCAN+U (U = 1.7 eV on Mn and 1.4 eV on Ti)", "starting_structure": "a calculated one from the Alexandria database"}, "ground_state": {"method": "r²SCAN+U", "program": "our DFT code", "energy_above_hull_meV_per_atom": 128, "magnetic_order": "ferrimagnetic"}, "notes_on_the_results": {"notes": ["The remaining notes are on the crystal's structure and ground state.", "The crystal comes out as a metal with its U, which suits insulators: a U favours moments, and an order of charges or orbitals that would open a gap can be missed.", "The ground state leaves out spin–orbit coupling, which is strong on Rh, and can change or remove the moments, and with them the order and any gap."]}, "run_times": {"this_property": ["Our DFT code, r²SCAN+U single point with Bader charges (18 atoms, 600 k-points, spin-polarised): 52 s on 16 vCPUs (Intel Xeon)."]}}